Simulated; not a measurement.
{"material": "amorphous SiO₂/largely crystalline HfO₂ with an oxide layer of 50% Ge and 50% Tl", "family": "dipole layers between amorphous silica and largely crystalline hafnia", "design": {"dopant": "Tl", "codopant": "Ge", "share": 50}, "added_cations_1e14_per_cm2": {"Ge": 3.63, "Tl": 3.63}, "method": "Learned potentials made this structure. NEP89 quenched the two films, and PET-MAD relaxed them, and then, with every mass set to 25 u, melted the middle of the stack at 5000 K, held it at 3200 K for 4.5 ps, cooled it to 1400 K in 9 ps and then to 100 K, and relaxed it. r²SCAN at 500 eV (PAW, Γ point, dipole correction) then relaxed it for up to 12 steps, towards 0.12 eV/Å. Atoms tagged 0 stayed where the potentials put them, and those tagged 2 moved as one body. The undoped stacks' and crystalline oxides' values were calculated beforehand in the DFT code, with the same PAW files. A threshold shift is the vacuum step of a blank, which is the same stack with a layer of HfO₂, less this stack's.", "check_against_measurements": "This method missed its check: for six elements, differences between mean shifts were 0.32 V off, where 0.25 was allowed and predicting no change gives 0.44. That supports a large change's direction, and not its size. The other quantities are unchecked. No measured shift was compared for Ge. No measured shift was compared for Tl.", "limits": "There is no silicon channel, gate metal or fixed charge, and the layer was put at the interface by hand. The potentials have no explicit long-range electrostatics. PET-MAD's energies favour large dipoles more than r²SCAN's do, so it probably exaggerates differences between layers. The slab's free faces can set its gap. The melt's height is fixed by an assumed volume for each oxide, which the added thickness mostly repeats.", "note": "This is one small glass. Its step scatters from glass to glass by 0.6 to 1.2 V, depending on the layer, so only the mean of many is a prediction. A state's shares are as the DFT code divides it among the atoms, and another division would give other shares.", "zero_of_the_shifts": "The blank only adds HfO₂ to HfO₂, which should shift nothing, yet its vacuum step lies 0.26 ± 0.05 V from that of the stack with no layer, for an unknown cause. So the zero of these shifts is unsure by about that much, and those from the blank were mostly more negative than the measured ones.", "threshold_shift_of_all_cells_V": {"mean": -0.809, "standard_error": 0.084, "cells": 128, "mean_from_the_stack_with_no_layer": -0.544}, "r2SCAN": {"vacuum_step_hafnia_less_silica_eV": -1.737, "slab_gap_eV": 2.691, "highest_filled_state_shares": {"Si": 0.01, "O": 0.58, "Hf": 0.03, "Tl": 0.38, "Ge": 0.0}, "lowest_empty_state_shares": {"Si": 0.0, "O": 0.49, "Hf": 0.29, "Tl": 0.01, "Ge": 0.21}, "threshold_shift_V": -0.355, "largest_force_left_eV_per_angstrom": 1.094, "dopants": {"Ge": {"effective_coordination_number": 4.53, "oxygen_bond_angstrom": 1.817, "share_of_its_oxygens_on_Si": 0.44, "share_of_its_oxygens_on_Hf": 0.5}, "Tl": {"effective_coordination_number": 5.92, "oxygen_bond_angstrom": 2.774, "share_of_its_oxygens_on_Si": 0.48, "share_of_its_oxygens_on_Hf": 0.52}}, "Si_O_Si_bridges": 43, "oxygens_on_one_Si": 10, "O_O_bonds": 0}, "structure_from_the_learned_potentials": {"cell_angstrom": [10.5, 10.5, 29.0], "elements": "Si O Si Si Si O O O O Si O O Si O O O O O Si O O Si O O Si Si O Si O Si O O O O Si O O Si O Si O O O Si Si O Si Si Si O Si O O O Si O O O O O O O O Si O O O O O Si O O O Hf Hf Hf Hf Hf Hf O Hf O Hf O O O O O Hf Hf O O O O Hf O O O Hf O O O O O Hf O O O O Hf Hf Hf Hf O O O O O O O O Hf O Hf O O O Hf O O O O Hf O O O O Hf O Hf O O Hf O O O Tl O O Ge Ge Tl O Ge Tl Ge O O O Tl O O", "tags": "111101100011101111100011001001100010010001111001001111000110010000110111121221211111212122211222211112121211212212112211112112211122112222221222111111111111111111", "positions_angstrom": [[9.494, 8.074, 11.855], [8.415, 7.792, 13.054], [5.242, 8.558, 10.988], [2.297, 7.321, 9.567], [8.864, 7.868, 6.367], [10.441, 2.175, 12.265], [1.888, 6.027, 10.478], [5.533, 2.681, 6.704], [7.373, 4.471, 6.064], [2.384, 2.802, 8.92], [1.781, 0.501, 11.493], [9.53, 4.276, 10.245], [5.269, 5.571, 11.627], [10.433, 10.126, 8.595], [5.19, 1.518, 12.893], [8.718, 1.174, 9.812], [8.889, 8.184, 10.373], [3.52, 1.81, 9.66], [7.776, 7.531, 9.39], [9.747, 3.645, 5.416], [7.304, 3.575, 8.509], [9.928, 2.061, 5.796], [6.798, 5.855, 12.002], [10.431, 9.353, 12.156], [4.35, 5.27, 8.824], [6.373, 3.944, 7.215], [2.096, 8.516, 10.69], [0.784, 9.171, 7.583], [3.167, 4.187, 8.705], [1.272, 5.915, 11.989], [0.78, 4.426, 12.275], [6.188, 0.344, 5.686], [8.029, 0.079, 7.531], [1.421, 7.861, 8.269], [1.443, 2.094, 11.587], [2.064, 2.247, 7.457], [4.922, 0.519, 8.038], [6.195, 0.207, 13.003], [10.311, 8.581, 6.446], [8.949, 4.845, 6.197], [3.718, 6.763, 8.904], [2.248, 9.14, 13.343], [10.436, 6.798, 11.946], [8.502, 4.593, 9.066], [4.73, 0.747, 9.605], [1.906, 10.106, 6.9], [2.13, 1.106, 6.323], [7.574, 1.545, 10.912], [5.07, 1.144, 6.538], [5.334, 5.141, 7.556], [4.203, 2.867, 13.115], [4.404, 9.763, 10.241], [5.636, 9.302, 12.373], [7.708, 5.937, 9.478], [7.746, 10.481, 5.925], [3.649, 1.097, 5.74], [9.071, 6.394, 5.692], [5.166, 4.931, 10.161], [4.722, 4.377, 12.618], [9.815, 1.931, 7.425], [0.899, 1.515, 5.325], [7.57, 0.489, 12.174], [9.45, 4.824, 7.754], [9.256, 0.728, 8.364], [8.181, 7.773, 7.852], [7.981, 8.925, 5.486], [2.227, 6.402, 13.249], [7.862, 2.962, 11.61], [8.751, 1.072, 5.208], [1.554, 9.48, 11.892], [6.392, 8.187, 9.898], [1.261, 2.718, 10.067], [8.868, 0.926, 20.139], [6.992, 9.149, 23.363], [6.371, 8.322, 15.252], [8.742, 6.565, 22.264], [5.239, 1.314, 22.261], [3.587, 10.343, 19.675], [5.24, 6.563, 22.265], [10.325, 3.614, 18.034], [6.992, 5.06, 19.66], [8.226, 8.342, 16.332], [8.734, 2.458, 18.567], [1.66, 0.73, 20.044], [1.739, 10.444, 23.732], [7.006, 1.178, 18.213], [10.495, 5.157, 21.785], [3.103, 8.747, 18.639], [10.491, 9.152, 23.364], [1.74, 6.564, 22.268], [10.487, 10.406, 21.779], [5.536, 8.638, 16.959], [3.584, 1.129, 18.183], [3.488, 10.401, 21.777], [10.491, 3.9, 23.365], [6.992, 2.427, 21.973], [1.738, 2.75, 23.789], [3.426, 6.291, 18.065], [8.682, 7.545, 18.073], [10.386, 1.087, 18.239], [8.758, 6.278, 20.044], [8.742, 8.001, 23.791], [1.687, 6.338, 19.991], [5.24, 10.442, 23.734], [4.986, 7.59, 18.495], [10.492, 7.682, 21.973], [5.242, 3.84, 19.977], [1.617, 2.151, 16.281], [8.738, 10.443, 23.738], [5.265, 2.498, 18.538], [8.742, 1.314, 22.263], [3.491, 9.15, 23.362], [6.973, 10.34, 19.703], [1.74, 8.004, 23.792], [5.228, 1.158, 20.151], [0.307, 8.899, 18.841], [6.992, 10.4, 21.778], [3.49, 7.676, 21.976], [10.418, 6.38, 17.957], [6.953, 6.392, 14.792], [6.878, 6.551, 18.216], [3.396, 4.916, 19.63], [10.49, 2.434, 21.971], [1.691, 2.325, 18.142], [6.577, 10.214, 14.509], [6.992, 7.676, 21.974], [8.738, 5.192, 23.735], [1.678, 7.473, 17.969], [8.712, 3.75, 20.037], [5.187, 6.314, 20.142], [5.241, 2.75, 23.788], [3.487, 5.149, 21.782], [10.478, 5.005, 19.599], [4.0, 2.976, 14.698], [6.988, 5.15, 21.78], [3.49, 2.427, 21.974], [5.238, 5.191, 23.738], [3.489, 3.898, 23.365], [8.742, 2.751, 23.791], [1.738, 1.316, 22.26], [4.454, 7.723, 14.594], [5.241, 8.001, 23.788], [6.991, 3.898, 23.363], [1.74, 5.193, 23.744], [7.002, 3.666, 18.092], [8.945, 4.73, 13.351], [1.225, 4.206, 15.038], [1.694, 3.772, 19.768], [2.768, 2.63, 12.382], [10.499, 10.457, 19.645], [2.745, 7.741, 14.333], [3.339, 0.666, 15.422], [4.607, 7.112, 11.51], [7.85, 6.083, 13.354], [9.48, 10.238, 14.904], [9.522, 3.71, 11.933], [3.593, 3.591, 18.045], [8.23, 8.971, 19.296], [5.332, 9.142, 19.76], [4.807, 5.007, 15.73], [6.098, 1.364, 10.232], [1.924, 7.696, 15.946]]}, "structure_after_r2SCAN": {"cell_angstrom": [10.5, 10.5, 29.0], "elements": "Si O Si Si Si O O O O Si O O Si O O O O O Si O O Si O O Si Si O Si O Si O O O O Si O O Si O Si O O O Si Si O Si Si Si O Si O O O Si O O O O O O O O Si O O O O O Si O O O Hf Hf Hf Hf Hf Hf O Hf O Hf O O O O O Hf Hf O O O O Hf O O O Hf O O O O O Hf O O O O Hf Hf Hf Hf O O O O O O O O Hf O Hf O O O Hf O O O O Hf O O O O Hf O Hf O O Hf O O O Tl O O Ge Ge Tl O Ge Tl Ge O O O Tl O O", "tags": "111101100011101111100011001001100010010001111001001111000110010000110111121221211111212122211222211112121211212212112211112112211122112222221222111111111111111111", "positions_angstrom": [[9.522, 8.136, 11.787], [8.353, 7.895, 12.885], [5.278, 8.555, 11.082], [2.304, 7.329, 9.527], [8.864, 7.868, 6.367], [10.362, 2.23, 12.237], [1.856, 6.068, 10.456], [5.533, 2.681, 6.704], [7.373, 4.471, 6.064], [2.384, 2.802, 8.92], [1.786, 0.612, 11.452], [9.473, 4.309, 10.259], [5.232, 5.538, 11.637], [10.433, 10.126, 8.595], [5.008, 1.538, 12.616], [8.73, 1.21, 9.806], [8.977, 8.154, 10.277], [3.494, 1.8, 9.67], [7.784, 7.532, 9.386], [9.747, 3.645, 5.416], [7.304, 3.575, 8.509], [9.928, 2.061, 5.796], [6.785, 5.767, 11.903], [10.463, 9.437, 11.985], [4.35, 5.27, 8.824], [6.373, 3.944, 7.215], [2.172, 8.617, 10.533], [0.784, 9.171, 7.583], [3.167, 4.187, 8.705], [1.267, 5.937, 11.964], [0.674, 4.49, 12.283], [6.188, 0.344, 5.686], [8.029, 0.079, 7.531], [1.421, 7.861, 8.269], [1.383, 2.187, 11.605], [2.064, 2.247, 7.457], [4.922, 0.519, 8.038], [6.052, 0.313, 12.908], [10.311, 8.581, 6.446], [8.949, 4.845, 6.197], [3.718, 6.763, 8.904], [2.372, 9.125, 13.059], [10.494, 6.897, 12.019], [8.482, 4.61, 9.048], [4.756, 0.806, 9.6], [1.906, 10.106, 6.9], [2.13, 1.106, 6.323], [7.541, 1.593, 10.848], [5.07, 1.144, 6.538], [5.334, 5.141, 7.556], [4.138, 2.843, 13.183], [4.555, 9.861, 10.386], [5.616, 9.216, 12.569], [7.663, 5.942, 9.444], [7.746, 10.481, 5.925], [3.649, 1.097, 5.74], [9.071, 6.394, 5.692], [5.106, 4.904, 10.182], [4.671, 4.356, 12.66], [9.815, 1.931, 7.425], [0.899, 1.515, 5.325], [7.398, 0.461, 12.024], [9.45, 4.824, 7.754], [9.256, 0.728, 8.364], [8.181, 7.773, 7.852], [7.981, 8.925, 5.486], [2.325, 6.379, 13.167], [7.823, 2.948, 11.664], [8.751, 1.072, 5.208], [1.572, 9.557, 11.71], [6.433, 8.192, 9.998], [1.276, 2.822, 10.088], [7.777, 1.325, 19.28], [5.999, 9.34, 22.456], [6.078, 8.726, 15.084], [7.749, 6.756, 21.357], [4.247, 1.504, 21.355], [2.628, 10.517, 18.818], [4.247, 6.754, 21.358], [9.424, 3.693, 17.221], [6.04, 5.262, 18.731], [7.858, 8.665, 15.852], [7.73, 2.637, 17.684], [0.648, 0.902, 19.116], [0.746, 10.635, 22.826], [6.037, 1.449, 17.286], [9.502, 5.347, 20.878], [2.28, 8.941, 17.706], [9.498, 9.343, 22.457], [0.747, 6.754, 21.362], [9.495, 10.597, 20.873], [5.421, 9.356, 16.92], [2.614, 1.281, 17.302], [2.496, 10.592, 20.871], [9.498, 4.091, 22.459], [5.999, 2.617, 21.067], [0.746, 2.941, 22.882], [2.567, 6.458, 17.248], [8.04, 7.855, 17.6], [9.314, 1.123, 17.381], [7.832, 6.503, 19.242], [7.749, 8.192, 22.884], [0.779, 6.497, 19.155], [4.247, 10.633, 22.827], [4.151, 7.845, 17.648], [9.499, 7.873, 21.067], [4.311, 4.022, 18.908], [0.623, 2.23, 15.535], [7.746, 10.633, 22.831], [4.283, 2.69, 17.398], [7.749, 1.505, 21.356], [2.498, 9.34, 22.455], [5.94, 10.48, 18.646], [0.748, 8.194, 22.885], [4.282, 1.334, 19.168], [-0.515, 8.974, 18.055], [6.0, 10.59, 20.871], [2.497, 7.867, 21.069], [9.528, 6.488, 17.19], [6.527, 6.735, 14.457], [6.073, 6.867, 17.403], [2.478, 5.065, 18.743], [9.498, 2.625, 21.064], [0.686, 2.404, 17.445], [6.327, 10.617, 14.476], [5.999, 7.867, 21.068], [7.745, 5.383, 22.828], [0.815, 7.611, 17.285], [7.733, 4.027, 19.11], [4.239, 6.515, 19.221], [4.248, 2.941, 22.881], [2.494, 5.34, 20.875], [9.541, 5.094, 18.759], [4.168, 2.776, 14.803], [5.996, 5.341, 20.873], [2.497, 2.618, 21.068], [4.246, 5.382, 22.831], [2.497, 4.089, 22.458], [7.75, 2.942, 22.884], [0.745, 1.506, 21.353], [3.918, 8.107, 15.213], [4.248, 8.192, 22.882], [5.998, 4.089, 22.456], [0.748, 5.384, 22.838], [6.107, 3.935, 17.135], [8.802, 4.879, 13.331], [0.644, 4.59, 14.912], [0.731, 3.918, 18.989], [2.625, 2.721, 12.554], [9.318, 10.51, 18.819], [2.421, 7.832, 14.221], [2.482, 0.799, 14.856], [4.611, 7.106, 11.572], [7.709, 6.276, 13.274], [9.35, 10.974, 14.348], [9.429, 3.776, 11.942], [2.482, 3.729, 17.187], [7.725, 9.449, 18.813], [4.328, 9.279, 19.07], [4.502, 5.328, 15.254], [6.108, 1.541, 10.095], [1.094, 7.887, 15.291]]}, "run_times": ["melt and quench of 2 cells with the learned potential PET-MAD, 64 runs (162 atoms): 2,270 to 5,699 s each on 4 vCPUs (AMD EPYC, Intel Xeon).", "r²SCAN relaxation, 128 runs (162 atoms): 89 to 699 s each on 16 vCPUs (AMD EPYC, Intel Xeon).", "HSE06 single point, 4 runs (162 atoms): 408 to 1,136 s each on 16 vCPUs (AMD EPYC, Intel Xeon)."]}